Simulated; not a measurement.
{"material": "amorphous SiO₂/largely crystalline HfO₂ with an oxide layer of 50% Al and 50% Eu", "family": "dipole layers between amorphous silica and largely crystalline hafnia", "design": {"dopant": "Eu", "codopant": "Al", "share": 50}, "added_cations_1e14_per_cm2": {"Al": 3.63, "Eu": 3.63}, "method": "Learned potentials made this structure. NEP89 quenched the two films, and PET-MAD relaxed them, and then, with every mass set to 25 u, melted the middle of the stack at 5000 K, held it at 3200 K for 4.5 ps, cooled it to 1400 K in 9 ps and then to 100 K, and relaxed it. r²SCAN in VASP at 420 eV (PAW, Γ point, dipole correction) then relaxed it for up to 12 steps, towards 0.12 eV/Å. Atoms tagged 0 stayed where the potentials put them, and those tagged 2 moved as one body. A threshold shift is the vacuum step of a blank, which is the same stack with a layer of HfO₂, less this stack's. The learned potential is poor for open 4f shells, so it melted Y in place of Eu, and only the DFT relaxation tells the two apart. There Eu is trivalent, with its 4f electrons held in the core, so their levels are left out of the gap. Our DFT code has no PAW file of Eu, Gd or Yb with 4f in the core, so VASP calculated these cells. The undoped ones are our DFT code's.", "check_against_measurements": "This method missed its check: for six elements, differences between mean shifts were 0.32 V off, where 0.25 was allowed and predicting no change gives 0.44. That supports a large change's direction, and not its size. The other quantities are unchecked. Measured with Al alone, in other stacks: +40 mV for each 10¹⁴/cm² (Suarez-Segovia et al., IEEE Electron Device Letters), and +0.12 V for 0.56 nm of its oxide (Zheng et al., IEEE Transactions on Electron Devices, 2022). No measured shift was compared for Eu.", "limits": "There is no silicon channel, gate metal or fixed charge, and the layer was put at the interface by hand. The potentials have no explicit long-range electrostatics. PET-MAD's energies favour large dipoles more than r²SCAN's do, so it probably exaggerates differences between layers. The slab's free faces can set its gap. The melt's height is fixed by an assumed volume for each oxide, which the added thickness mostly repeats.", "note": "This is one small glass. Its step scatters from glass to glass by 0.6 to 1.2 V, depending on the layer, so only the mean of many is a prediction. A state's shares are of its weight inside VASP's PAW spheres, and another division would give other shares.", "zero_of_the_shifts": "The blank only adds HfO₂ to HfO₂, which should shift nothing, yet its vacuum step lies 0.26 ± 0.05 V from that of the stack with no layer, for an unknown cause. So the zero of these shifts is unsure by about that much, and those from the blank were mostly more negative than the measured ones. This layer's mean shift is negative from the blank and positive from the stack with no layer, so the calculation doesn't show which way it moves a threshold.", "threshold_shift_of_all_cells_V": {"mean": -0.202, "standard_error": 0.072, "cells": 128, "mean_from_the_stack_with_no_layer": 0.062}, "r2SCAN": {"vacuum_step_hafnia_less_silica_eV": -2.062, "slab_gap_eV": 4.428, "highest_filled_state_shares": {"Si": 0.0, "O": 0.97, "Hf": 0.0, "Eu": 0.02, "Al": 0.0}, "lowest_empty_state_shares": {"Si": 0.0, "O": 0.13, "Hf": 0.86, "Eu": 0.0, "Al": 0.0}, "threshold_shift_V": -0.34, "largest_force_left_eV_per_angstrom": 0.11, "dopants": {"Al": {"effective_coordination_number": 4.14, "oxygen_bond_angstrom": 1.795, "share_of_its_oxygens_on_Si": 0.31, "share_of_its_oxygens_on_Hf": 0.62}, "Eu": {"effective_coordination_number": 5.06, "oxygen_bond_angstrom": 2.294, "share_of_its_oxygens_on_Si": 0.24, "share_of_its_oxygens_on_Hf": 0.65}}, "Si_O_Si_bridges": 44, "oxygens_on_one_Si": 8, "O_O_bonds": 0}, "structure_from_the_learned_potentials": {"cell_angstrom": [10.5, 10.5, 29.0], "elements": "Si O O O O O Si Si Si O O Si O O O O Si O Si O O Si Si O O O Si O O Si O O Si Si O Si O Si O O Si Si Si O O O O O Si O O O O O O O O O Si O O O Si O Si O Si O O O Si O Hf Hf Hf O O O O O O O O O O O O Hf Hf Hf O O Hf Hf Hf O Hf Hf O Hf Hf O O O O O Hf O O O Hf Hf O Hf O O O Hf O Hf O O O O O O O O Hf O O O O O O Hf Hf Hf O Hf O O O O O O Eu Al Al Eu O O O O O O O Eu O Eu O O Al Al", "tags": "11100010111010010101100000010100011110001100100101010010101101101001010122221122211221111112112221212121112211112111221221111222221221212221112211111111111111111111", "positions_angstrom": [[9.432, 5.875, 11.3], [9.027, 5.022, 9.957], [4.237, 10.182, 9.824], [1.648, 9.165, 5.733], [3.771, 7.743, 5.355], [7.476, 1.032, 5.996], [2.604, 2.293, 12.175], [8.667, 5.42, 8.409], [5.245, 5.366, 14.722], [1.556, 1.05, 12.268], [5.643, 4.006, 11.03], [5.131, 8.196, 6.142], [8.134, 0.464, 13.732], [7.151, 5.95, 8.289], [3.136, 3.356, 7.298], [4.819, 7.549, 17.788], [9.757, 3.975, 6.386], [8.929, 5.4, 12.765], [4.71, 3.02, 7.27], [3.697, 2.211, 10.988], [1.832, 4.356, 9.454], [0.182, 9.459, 6.349], [2.316, 7.725, 6.051], [6.136, 0.165, 8.018], [9.752, 8.157, 6.011], [8.655, 4.036, 7.575], [6.038, 0.501, 6.458], [1.831, 9.369, 10.897], [9.465, 2.635, 5.581], [1.893, 4.916, 10.979], [4.958, 1.707, 6.332], [1.26, 6.576, 5.632], [10.224, 6.617, 6.196], [3.459, 9.162, 10.84], [9.238, 5.97, 15.779], [5.175, 2.569, 10.393], [6.788, 5.871, 14.893], [5.891, 5.716, 7.3], [1.317, 1.88, 8.6], [0.708, 3.971, 7.104], [5.838, 10.388, 9.606], [5.0, 5.412, 11.594], [0.189, 0.71, 8.758], [9.818, 6.382, 7.768], [6.011, 6.703, 11.335], [0.458, 9.828, 7.925], [9.933, 0.17, 5.633], [6.146, 1.25, 10.524], [9.016, 1.282, 6.349], [1.76, 3.662, 12.023], [6.062, 6.858, 6.126], [10.356, 0.455, 10.301], [9.345, 1.273, 7.97], [4.539, 5.926, 8.192], [3.617, 7.747, 10.012], [2.402, 7.455, 7.661], [8.636, 7.29, 10.92], [9.585, 5.311, 5.458], [0.729, 10.359, 11.525], [3.421, 5.493, 11.151], [4.741, 8.423, 7.713], [4.043, 9.356, 12.325], [8.753, 9.509, 13.364], [5.104, 2.772, 8.814], [7.158, 7.913, 11.254], [5.697, 9.625, 5.635], [1.774, 3.389, 8.169], [0.61, 5.9, 11.267], [5.662, 4.224, 6.7], [4.224, 6.307, 15.53], [3.788, 7.325, 8.468], [6.667, 9.087, 10.211], [4.388, 4.477, 23.205], [7.888, 9.729, 23.224], [6.138, 1.812, 22.109], [7.888, 0.697, 21.831], [1.376, 10.067, 18.115], [9.636, 7.207, 19.946], [6.139, 8.435, 23.593], [4.389, 3.224, 21.62], [7.892, 8.479, 21.638], [6.264, 9.763, 19.798], [5.358, 8.891, 15.44], [6.136, 5.624, 23.638], [6.134, 0.378, 23.645], [4.392, 4.842, 17.921], [6.155, 1.945, 19.968], [2.632, 5.475, 17.144], [4.499, 8.596, 19.5], [6.017, 5.889, 18.425], [7.671, 7.034, 17.917], [4.388, 0.696, 21.823], [9.546, 6.101, 17.69], [0.687, 3.745, 19.484], [4.387, 9.731, 23.22], [0.887, 0.698, 21.824], [0.888, 4.478, 23.211], [7.77, 3.299, 19.484], [4.39, 8.476, 21.637], [6.202, 0.639, 18.303], [7.886, 4.477, 23.209], [10.28, 7.983, 17.627], [2.638, 0.381, 23.641], [4.762, 2.304, 17.893], [4.252, 10.203, 18.276], [2.567, 4.475, 19.616], [2.639, 7.067, 22.118], [9.634, 3.185, 23.584], [9.634, 2.265, 20.024], [1.069, 2.352, 18.125], [4.292, 3.466, 19.589], [0.701, 8.494, 19.44], [9.641, 8.437, 23.594], [7.925, 8.582, 19.444], [6.966, 4.233, 17.536], [3.156, 1.419, 16.018], [7.888, 5.952, 21.825], [9.637, 1.815, 22.113], [0.826, 5.239, 17.97], [9.639, 7.068, 22.119], [2.64, 5.626, 23.638], [9.59, 9.759, 19.71], [7.564, 9.659, 17.629], [9.256, 4.624, 19.14], [2.976, 1.843, 19.891], [2.639, 3.185, 23.576], [0.883, 3.225, 21.627], [9.639, 0.38, 23.645], [2.638, 1.814, 22.107], [7.887, 3.225, 21.624], [5.0, 3.804, 15.328], [9.638, 5.625, 23.639], [0.889, 5.95, 21.824], [2.619, 7.809, 19.872], [0.888, 8.476, 21.637], [8.305, 1.546, 15.359], [0.888, 9.732, 23.22], [6.138, 7.068, 22.117], [6.137, 3.183, 23.578], [2.761, 1.103, 17.968], [6.093, 4.567, 19.927], [6.391, 1.479, 16.077], [4.389, 5.95, 21.82], [2.638, 8.438, 23.591], [2.287, 7.393, 16.818], [2.314, 4.205, 15.724], [7.322, 8.107, 15.915], [3.308, 2.939, 15.153], [8.451, 5.098, 14.448], [9.889, 0.872, 18.294], [4.878, 5.229, 13.187], [9.919, 0.611, 16.113], [7.925, 1.843, 18.05], [2.757, 9.19, 15.199], [10.168, 9.657, 12.543], [8.407, 3.386, 14.837], [9.128, 8.742, 14.761], [0.717, 9.087, 15.974], [3.445, 2.202, 13.563], [4.197, 10.365, 14.238], [7.5, 8.668, 12.692], [6.116, 7.265, 19.994], [3.881, 7.998, 16.112], [5.88, 3.094, 16.7]]}, "structure_after_r2SCAN": {"cell_angstrom": [10.5, 10.5, 29.0], "elements": "Si O O O O O Si Si Si O O Si O O O O Si O Si O O Si Si O O O Si O O Si O O Si Si O Si O Si O O Si Si Si O O O O O Si O O O O O O O O O Si O O O Si O Si O Si O O O Si O Hf Hf Hf O O O O O O O O O O O O Hf Hf Hf O O Hf Hf Hf O Hf Hf O Hf Hf O O O O O Hf O O O Hf Hf O Hf O O O Hf O Hf O O O O O O O O Hf O O O O O O Hf Hf Hf O Hf O O O O O O Eu Al Al Eu O O O O O O O Eu O Eu O O Al Al", "tags": "11100010111010010101100000010100011110001100100101010010101101101001010122221122211221111112112221212121112211112111221221111222221221212221112211111111111111111111", "positions_angstrom": [[9.506, 5.871, 11.245], [9.069, 4.997, 9.935], [4.279, 10.173, 9.791], [1.648, 9.165, 5.733], [3.771, 7.743, 5.355], [7.476, 1.032, 5.996], [2.639, 2.301, 12.14], [8.667, 5.42, 8.409], [5.394, 5.249, 14.638], [1.568, 1.081, 12.227], [5.698, 3.98, 11.0], [5.131, 8.196, 6.142], [8.216, 0.336, 13.7], [7.151, 5.95, 8.289], [3.136, 3.356, 7.298], [5.086, 7.418, 17.642], [9.757, 3.975, 6.386], [9.018, 5.38, 12.703], [4.71, 3.02, 7.27], [3.714, 2.204, 10.94], [1.86, 4.354, 9.445], [0.182, 9.459, 6.349], [2.316, 7.725, 6.051], [6.136, 0.165, 8.018], [9.752, 8.157, 6.011], [8.655, 4.036, 7.575], [6.038, 0.501, 6.458], [1.909, 9.4, 10.872], [9.465, 2.635, 5.581], [1.947, 4.924, 10.954], [4.958, 1.707, 6.332], [1.26, 6.576, 5.632], [10.224, 6.617, 6.196], [3.524, 9.158, 10.818], [9.409, 5.819, 15.682], [5.206, 2.55, 10.377], [6.946, 5.712, 14.793], [5.891, 5.716, 7.3], [1.317, 1.88, 8.6], [0.708, 3.971, 7.104], [5.878, 10.379, 9.596], [5.06, 5.395, 11.533], [0.189, 0.71, 8.758], [9.818, 6.382, 7.768], [6.072, 6.677, 11.267], [0.458, 9.828, 7.925], [9.933, 0.17, 5.633], [6.179, 1.234, 10.526], [9.016, 1.282, 6.349], [1.806, 3.683, 12.01], [6.062, 6.858, 6.126], [10.364, 0.446, 10.296], [9.345, 1.273, 7.97], [4.539, 5.926, 8.192], [3.644, 7.734, 10.013], [2.402, 7.455, 7.661], [8.698, 7.273, 10.842], [9.585, 5.311, 5.458], [0.788, 10.369, 11.483], [3.48, 5.48, 11.112], [4.741, 8.423, 7.713], [4.167, 9.334, 12.273], [8.862, 9.411, 13.283], [5.104, 2.772, 8.814], [7.215, 7.88, 11.187], [5.697, 9.625, 5.635], [1.774, 3.389, 8.169], [0.675, 5.924, 11.224], [5.662, 4.224, 6.7], [4.412, 6.199, 15.481], [3.788, 7.325, 8.468], [6.724, 9.078, 10.177], [4.627, 4.316, 23.008], [8.127, 9.569, 23.026], [6.377, 1.652, 21.911], [8.127, 0.537, 21.633], [1.627, 9.922, 18.009], [9.885, 7.024, 19.756], [6.379, 8.274, 23.395], [4.628, 3.063, 21.423], [8.131, 8.318, 21.44], [6.492, 9.594, 19.62], [5.589, 8.771, 15.346], [6.375, 5.463, 23.44], [6.374, 0.218, 23.447], [4.605, 4.737, 17.827], [6.425, 1.767, 19.778], [2.862, 5.423, 17.089], [4.741, 8.446, 19.332], [6.251, 5.736, 18.283], [7.909, 6.879, 17.82], [4.627, 0.536, 21.626], [9.774, 5.972, 17.58], [0.903, 3.604, 19.313], [4.626, 9.57, 23.023], [1.127, 0.537, 21.626], [1.127, 4.318, 23.013], [7.985, 3.145, 19.282], [4.629, 8.316, 21.439], [6.409, 0.473, 18.142], [8.126, 4.316, 23.011], [10.479, 7.862, 17.46], [2.877, 0.22, 23.444], [4.976, 2.175, 17.761], [4.48, 10.064, 18.125], [2.784, 4.31, 19.469], [2.879, 6.906, 21.92], [9.874, 3.024, 23.386], [9.831, 2.131, 19.839], [1.305, 2.217, 17.98], [4.515, 3.333, 19.424], [0.958, 8.312, 19.241], [9.88, 8.276, 23.396], [8.176, 8.428, 19.294], [7.142, 4.091, 17.374], [3.34, 1.346, 15.921], [8.128, 5.792, 21.628], [9.876, 1.655, 21.915], [1.065, 5.186, 17.917], [9.878, 6.907, 21.921], [2.879, 5.465, 23.441], [9.847, 9.551, 19.599], [7.866, 9.559, 17.526], [9.462, 4.452, 18.937], [3.217, 1.691, 19.736], [2.878, 3.024, 23.378], [1.122, 3.064, 21.429], [9.878, 0.219, 23.448], [2.877, 1.653, 21.909], [8.126, 3.064, 21.426], [5.148, 3.689, 15.223], [9.877, 5.464, 23.441], [1.129, 5.789, 21.627], [2.87, 7.623, 19.707], [1.127, 8.315, 21.439], [8.465, 1.434, 15.297], [1.127, 9.571, 23.022], [6.378, 6.907, 21.919], [6.376, 3.022, 23.38], [2.978, 0.96, 17.839], [6.338, 4.399, 19.77], [6.496, 1.301, 15.888], [4.628, 5.789, 21.622], [2.877, 8.277, 23.393], [2.512, 7.334, 16.755], [2.477, 4.153, 15.699], [7.546, 7.93, 15.778], [3.433, 2.884, 15.089], [8.597, 4.966, 14.361], [10.09, 0.675, 18.128], [4.945, 5.206, 13.125], [10.131, 0.504, 15.896], [8.109, 1.738, 17.768], [3.037, 9.108, 15.098], [10.268, 9.601, 12.48], [8.535, 3.253, 14.728], [9.324, 8.587, 14.613], [0.939, 8.962, 15.747], [3.517, 2.206, 13.493], [4.517, 10.368, 14.185], [7.582, 8.585, 12.643], [6.335, 7.107, 19.838], [4.109, 7.914, 16.004], [6.073, 2.936, 16.542]]}, "run_times": ["melt and quench of 2 cells with the learned potential PET-MAD, 64 runs (164 atoms): 2,429 to 6,359 s each on 4 vCPUs (AMD EPYC, Intel Xeon).", "r²SCAN relaxation in VASP, 128 runs (164 atoms): 1,006 to 4,947 s each on 16 vCPUs (AMD EPYC, Intel Xeon).", "HSE06 single point in VASP, 4 runs (164 atoms): 1,212 to 1,855 s each on 16 vCPUs (AMD EPYC)."]}